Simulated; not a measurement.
{"formula": "KNaPrTaO5", "space_group": "P4/nmm", "property": "elastic stiffness", "method": {"name": "r²SCAN, from the stresses under strains of about 1% with the atoms relaxed, at 0 K", "program": "our DFT code", "known_error": "In our tests of r²SCAN on semiconductors and insulators without moments, the bulk modulus was typically 6% from the measured one (167 crystals), and the shear modulus 4%, mostly too high (57)."}, "notes": ["The constants are the independent ones, in Voigt's notation, with x along a and y in the plane of a and b.", "The first three moduli are a polycrystal's, as Hill's means of Reuss's and Voigt's bounds, and they give the sound speeds and the Debye temperature. The hydrostatic bulk modulus is a single crystal's, in the limit of zero pressure. The minimum conductivity is Cahill's estimate of what vibrations alone would carry in the same solid fully disordered, at high temperature, and isn't the crystal's.", "An elastically stable crystal can still have unstable vibrations.", "With 4f held in the core, any softening from those electrons' order or their response to a strain is left out. In our tests on 19 such crystals of trivalent lanthanides, eight of them elements, the bulk modulus was typically 4% from the measured one.", "The values leave out spin–orbit coupling.", "The remaining notes are on the crystal's structure and ground state.", "Pr is calculated as trivalent, with its 4f electrons held in the core, so their moment and levels are left out. Its PAW file is pslibrary's, regenerated with an added f projector that was set by agreement with VASP.", "Pr's filled 4f level can really lie above the anions' bands, and narrow the gap greatly.", "The gap in r²SCAN is usually too narrow, unless a real 4f level lies inside it.", "The ground state's values with spin–orbit coupling are our DFT code's without it, plus the changes that VASP finds in r²SCAN, since our DFT code can't add it with our PAW files that hold 4f electrons in the core."], "structure": {"origin_choice": 2, "cell": {"a": 5.771, "c": 8.261}, "sites": [["K", "2a", 0.75, 0.25, 0], ["Na", "2c", 0.25, 0.25, 0.2406], ["Pr", "2b", 0.75, 0.25, 0.5], ["Ta", "2c", 0.25, 0.25, 0.7447], ["O", "2c", 0.25, 0.25, 0.9672], ["O", "8j", 0.0209, 0.0209, 0.6745]], "relaxed_in": "r²SCAN", "starting_structure": "a calculated one from the Materials Project"}, "values": {"bulk_modulus_GPa": 81.9, "shear_modulus_GPa": 40.0, "young_modulus_GPa": 103, "poisson_ratio": 0.29, "elastically_stable": true, "elastic_constants_GPa": {"C11": 186, "C12": 39.1, "C13": 46.6, "C33": 116, "C44": 32.0, "C66": 29.7}, "density_g_per_cm3": 5.6, "hydrostatic_bulk_modulus_GPa": 80.3, "bulk_modulus_bounds_GPa": [80.3, 83.6], "shear_modulus_bounds_GPa": [37.6, 42.4], "universal_anisotropy_index": 0.68, "bulk_over_shear_modulus": 2.05, "young_moduli_along_x_y_z_GPa": [165, 165, 96.3], "linear_compressibilities_along_x_y_z_per_TPa": [3.18, 3.18, 6.08], "longitudinal_sound_speed_km_per_s": 4.92, "transverse_sound_speed_km_per_s": 2.67, "mean_sound_speed_km_per_s": 2.98, "debye_temperature_K": 358, "minimum_lattice_thermal_conductivity_W_per_m_K": 0.93}, "ground_state": {"method": "r²SCAN", "program": "our DFT code", "energy_above_hull_meV_per_atom": 0, "magnetic_order_without_4f_moments": "none"}, "run_times": {"this_property": ["Our DFT code, r²SCAN relaxation in a fixed cell for the elastic constants, 4 runs (18 atoms, 64 k-points): from 14 s (5 steps) to 21 s (6 steps) on 16 vCPUs (AMD EPYC), summing to 72 s.", "Our DFT code, r²SCAN relaxation in a fixed cell for the elastic constants (18 atoms, 64 k-points, 2 steps): 21 s on 4 vCPUs (AMD EPYC).", "Together these used 21 vCPU-minutes."]}}